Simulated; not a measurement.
{"formula": "K5Ce2(SO4)6·H2O", "space_group": "Cc", "property": "magnetic ground state among collinear orders", "method": {"name": "r²SCAN+U (U = 1 eV on Ce)", "program": "dft", "known_error": "On oxides and halides of Ce and uranium we have tested it on only two measured magnets, which are too few to give its error."}, "notes": ["The moments are spins alone, and a site's is that within a sphere whose radius is about 0.4 of its atom's shortest bond.", "A label such as Ce1 counts that element's sites, in the structure's order.", "The polarisation is averaged over about 0.1 eV.", "The electrons with a U may settle in several states, and this is the lowest that a search found in this cell. The moment on Ce is the spin alone, without the orbital moment, which opposes the spin and is usually larger."], "caution": "Some of these results are doubtful; see the notes after them.", "values": {"magnetic_order": "ferromagnetic", "kind_of_order_is_decided_in_this_method": false, "net_moment_μB_per_formula_unit": 1.0, "magnetisation_T": 0.021, "site_moments_μB": {"Ce1": 0.52, "Ce2": 0.5}, "spin_polarisation_at_fermi_level_percent": 100, "whole_band_gap_of_the_insulating_spin_eV": 2.7, "list_of_orders": [{"order": "spins opposed in none of the Ce1–Ce2 pairs at 4.25 Å, none at 5.60 Å and all at 8.65 Å", "energy_meV_per_magnetic_atom": -0.4}, {"order": "spins opposed in none of the Ce1–Ce2 pairs at 4.25 Å, all at 5.60 Å and all at 8.65 Å", "energy_meV_per_magnetic_atom": -0.4}, {"order": "spins opposed in none of the Ce1–Ce2 pairs at 4.25 Å, half at 5.60 Å and all at 8.65 Å", "energy_meV_per_magnetic_atom": -0.1}, {"order": "spins opposed in none of the Ce1–Ce2 pairs at 4.25 Å, all at 5.60 Å and none at 8.65 Å", "energy_meV_per_magnetic_atom": 0.0}, {"order": "parallel spins", "energy_meV_per_magnetic_atom": 0}, {"order": "spins opposed in all of the Ce1–Ce2 pairs at 4.25 Å, none at 5.60 Å and all at 8.65 Å", "energy_meV_per_magnetic_atom": 2.6}]}, "structure": {"cell": {"a": 17.702, "b": 7.011, "c": 19.369, "beta": 111.65}, "sites": [["K", "4a", 0, 0.0704, 0], ["K", "4a", 0.064, 0.3916, 0.3531], ["K", "4a", 0.2191, 0.3637, 0.0402], ["K", "4a", 0.2816, 0.1323, 0.4619], ["K", "4a", 0.4362, 0.0947, 0.1668], ["Ce", "4a", 0.1473, 0.0735, 0.7348], ["Ce", "4a", 0.3504, 0.4326, 0.7661], ["H", "4a", 0.0538, 0.3953, 0.5227], ["H", "4a", 0.4719, 0.0908, 0.9584], ["S", "4a", 0.0678, 0.0997, 0.8557], ["S", "4a", 0.1352, 0.4199, 0.1704], ["S", "4a", 0.2211, 0.1138, 0.6091], ["S", "4a", 0.2789, 0.39, 0.8928], ["S", "4a", 0.3621, 0.076, 0.3295], ["S", "4a", 0.4305, 0.4116, 0.6456], ["O", "4a", 0.0033, 0.0269, 0.6525], ["O", "4a", 0.0186, 0.3257, 0.4796], ["O", "4a", 0.0536, 0.2309, 0.7915], ["O", "4a", 0.096, 0.2034, 0.9256], ["O", "4a", 0.0936, 0.3797, 0.0915], ["O", "4a", 0.1063, 0.3916, 0.6869], ["O", "4a", 0.1177, 0.2729, 0.2177], ["O", "4a", 0.1312, 0.0363, 0.3506], ["O", "4a", 0.1473, 0.014, 0.6119], ["O", "4a", 0.1991, 0.266, 0.5546], ["O", "4a", 0.2249, 0.4237, 0.1898], ["O", "4a", 0.2235, 0.4757, 0.4074], ["O", "4a", 0.2405, 0.3125, 0.8145], ["O", "4a", 0.2585, 0.191, 0.6876], ["O", "4a", 0.2729, 0.0722, 0.3116], ["O", "4a", 0.2768, 0.022, 0.0958], ["O", "4a", 0.3032, 0.2383, 0.9477], ["O", "4a", 0.3517, 0.492, 0.8887], ["O", "4a", 0.3663, 0.4543, 0.1502], ["O", "4a", 0.3784, 0.2213, 0.2808], ["O", "4a", 0.3914, 0.1122, 0.8133], ["O", "4a", 0.4032, 0.3047, 0.5765], ["O", "4a", 0.405, 0.1193, 0.408], ["O", "4a", 0.4461, 0.2835, 0.711], ["O", "4a", 0.4939, 0.4883, 0.8478]], "relaxed_in": "r²SCAN+U (U = 1 eV on Ce)", "starting_structure": "a calculated one from the Materials Project"}, "ground_state": {"method": "r²SCAN+U", "program": "dft", "energy_above_hull_meV_per_atom": 0}, "notes_on_the_results": {"notes": ["By their coarse meshes of k-points, the list's energies can be several meV off.", "The magnetic order is undecided, since the lowest states are too close to rank with confidence. One of them has opposed spins and no net moment, and the values are for another.", "This is the lowest state found from 13 collinear starts. The list's distances and energies, per Ce, are from rougher runs with fewer k-points, on the structure relaxed from parallel spins. With the full k-points, and relaxed only where that promised a gain, the best other state lies within 0.1 meV per Ce of it. The list leaves out further states, from +1.1 up.", "The ground state's Fermi level lies less than 0.1 eV above a gap of about 1.1 eV, with 2 electrons between them for every 80 atoms, and less than 0.1 eV below a gap of about 1.1 eV, with 2 holes between them for every 80 atoms. It is a half-metal, with its gap in the minority spin.", "The crystal comes out as a metal with its U, which suits insulators: a U favours moments, and an order of charges or orbitals that would open a gap can be missed."]}}